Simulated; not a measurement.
{"subject": "GaN with Mg on 1.39% of the Ga sites (6.1×10²⁰ cm⁻³)", "series": ["Dopants on 1.39% of the Ga sites of GaN (6.1×10²⁰ cm⁻³)", "Mg on Ga in GaN"], "host": {"name": "GaN", "space_group": "P6_3mc", "conventional_vectors_ang": {"a": [1.592, 2.757, 0.0], "b": [1.592, -2.757, 0.0], "c": [0.0, 0.0, -5.184]}, "about": "Its lattice was relaxed beforehand in our DFT code, with r²SCAN.", "conduction_edge_at": "Γ", "valence_edge_at": "Γ"}, "cell": {"about": "One neutral dopant in a periodic cell with the undoped lattice, so the dopants form an ordered array, all of them substitutional, with no pairs, clusters or compensating defects. It doesn't show whether so much can be dissolved, or how much of it would be active in a real sample. In particular, one neutral dopant can't form a negative DX centre by taking another's electron.", "formula": "Ga71N72Mg", "nearest_dopants_apart_ang": 11.0, "vectors_ang": [[0.0, 11.029, 0.0], [-9.552, 5.515, 0.0], [0.0, 0.0, 15.553]]}, "structure": {"method": "r²SCAN in VASP 6.6.1 (our patched build), on a k-mesh of 3×3×3, through Γ, with our own optimiser. PBEsol first relaxed 6 starts with no symmetry in a cell of 72 atoms: the dopant on its site, with its neighbours moved out or in, with a bond broken in either of two ways, and shaken. r²SCAN then relaxed the lowest few there, each with the symmetry that it nearly had, and the best once more with no symmetry and a bond stretched. The lowest, and up to three others that might be lower at this concentration, were then relaxed in this cell. A form with less symmetry is taken only if it's lower by about 0.03 eV. In r²SCAN, a dopant whose valence differs from the replaced atom's began with a moment, and unless one is given lost it, or was lower without it. A hybrid's own relaxation, which wasn't run, might trap a carrier that this leaves free.", "site": "Ga site, beside 4 N", "point_group": "3m", "keeps_the_site's_symmetry": true, "dopant's_move_ang": 0.01, "bonds_ang": ["N 2.029", "N 2.029", "N 2.029", "N 2.037"], "the_replaced_atom's_bonds_ang": ["N 1.946", "N 1.946", "N 1.946", "N 1.954"], "atoms_near_the_dopant_ang": ["Mg 0.000 0.000 0.000", "N 0.000 1.921 -0.654", "N -1.664 -0.960 -0.654", "N 1.664 -0.960 -0.654", "N 0.000 0.000 2.037", "Ga 0.000 1.850 -2.567", "Ga -1.603 -0.925 -2.567", "Ga 1.602 -0.925 -2.567", "Ga 0.000 1.823 2.606", "Ga -1.579 -0.912 2.606", "Ga 1.579 -0.912 2.606", "Ga -1.580 2.762 0.006", "Ga 3.181 -0.013 0.006", "Ga 1.580 2.761 0.006", "Ga -1.602 -2.749 0.006", "Ga -3.181 -0.013 0.006", "Ga 1.602 -2.749 0.006", "N 0.000 0.000 -3.210", "N 3.182 1.837 -0.627", "N 0.000 -3.675 -0.627", "N -3.182 1.837 -0.627", "N -1.592 2.760 1.966", "N 3.186 -0.001 1.966", "N 1.592 2.760 1.966", "N -1.594 -2.759 1.966", "N -3.186 -0.001 1.966", "N 1.594 -2.759 1.966"]}, "lattice_strain": {"method": "r²SCAN in VASP 6.6.1 (our patched build): the doped cell's stress, less the undoped cell's and corrected for the plane waves' cutoff and the forces left on its atoms, over the host's stiffness. This is the strain that would free the cell, to first order, averaged over the dopant's orientations. It includes the free carriers' own effect. The bands below are at the undoped lattice, and the gap's further change is the undoped host's under this strain, in r²SCAN.", "known_error": "Against measured lattices, for 17 dopants in Si, Ge, diamond, GaAs, GaSb and two oxides, the median error in the strain over the dopants' density was 0.25 Å³, or 9%, with every sign right, which passed our check. In those oxides, Nb's in SrTiO₃ was 1% too large, and Sn's in In₂O₃ 37% too small. It has no layered host.", "mean_linear_strain_percent": 0.05, "by_axis_percent": {"across c": 0.043, "along c": 0.064}, "linear_strain_over_the_dopants'_density_ang3": 0.82, "gap's_further_change_eV": -0.011}, "bands": {"method": "Each method is a self-consistent run in VASP 6.6.1 (our patched build) on the structure above, with a Gaussian smearing of 0.08 eV and no spin–orbit coupling. Our own script unfolds its orbitals by projecting them on the host's Bloch states. A doped cell's band edge is where most of the weight of the host's edge state has gone, so the dopant's own states may lie in the gap beyond it. Where the dopant splits degenerate states, an edge or valley is the mean of those that fold onto one k-point of the cell. Changes are from the same cell with no dopant, and an edge's own shift is against the mean potential at the cores of the host's atoms beyond the dopant's neighbours. A share on an atom is that of the weight within all the atoms' spheres. Carriers count as free where over half of their orbital (or 35%, if that gives a whole number of them) lies on the host's few states nearest the edge, or nearly all on its nearest dozen, and the edge itself holds some. Two filled orbitals that share one such state evenly count as one. The plane waves reach 430 eV, with the PAW files Ga_d_GW, Mg_GW and N_GW. The undoped host's Fermi surface for that many carriers comes from fine k-meshes of its primitive cell, in the same method, at 0 K, and gives the rigid bands' values. The unfolded band's shift and slope at 2 pairs of k-points then give the values with the dopant, and those with the same carriers in a uniform background in its place. Those points lie away from the array's Bragg planes, on HSE06's surface for the nearest of 0.5, 1, 2 or 3 carriers in the cell. An ordered array also slows an orbital just by mixing in the host's states that it folds nearby, as a random alloy wouldn't. So the slope is divided by that which the same mixture of up to 14 of the nearest would have in the rigid bands. The Fermi level and the edges keep the array's repulsion between those states, except among nearly level ones, whose mean is taken. The optical mass is ne²/ε₀ωp², with ωp unscreened, so a measured plasma edge lies lower by about √ε∞. It has no enhancement by phonons. None of these functionals has the carriers' dynamical screening, which narrows a real doped crystal's gap, and only the hybrid has part of their exchange. The absorption edge is the lowest vertical transition that the carriers don't block, whether or not it's allowed, with no excitons or band tails. The band that holds no carriers is taken to shift as its edge does. The array folds host states near the valence edge onto each other, and the dopant's self-consistent potential mixes them. The scattering potential is the root-mean-square matrix element between those that first become nearly level, about 0.08 eV from the edge and 0.40 Å⁻¹ apart, times the cell's volume. Where a second band is nearly level at the same wavevector, the mean includes the element with it too, which may be zero by symmetry. In the Born approximation the rate of scattering between them goes as its square. It isn't a mobility, and says nothing of scattering between other states. It's left out where the dopant mixes them strongly with further levels.", "known_error": "The masses missed our check against measured plasma energies: for 10 pairs of host and dopant, HSE06's median error was 32%, and the meta-GGAs' 19 to 34%. In HSE06, Mo in In₂O₃ got no mass, and counts as a miss. P in Ge was within 1%, Sn in In₂O₃ about 10% too light, C in GaAs 45% too heavy, and Nb in SrTiO₃ 65% too light. Two labs' masses for Al in ZnO themselves differ by a factor of 1.8. The rise of the absorption edge, or of the Fermi level over the valence edge, missed our check: for 10 donors in oxides and GaN, HSE06's was always above the measured one, by a median of 0.24 eV, or 82%, and the meta-GGAs' by 0.23 to 0.29 eV. It had the right order in 39 of the 41 pairs of one lab's samples that differ by over 0.05 eV. The gap's narrowing by carriers missed our check: for Si in β-Ga₂O₃ and Zn in GaAs, HSE06 gave only about 12% of that inferred from measurements, and the meta-GGAs about 5%. In our tests on F in ZnO and Al in Si, a cutoff of 620 eV with finer grids moved the meta-GGAs' change of gap, Fermi level and mass by at most 1%. For Al in 54 atoms of Si, a finer k-mesh moved HSE06's by 3%, 1% and under 1%. The array's shape matters. For 147 dopants in two shapes of cell, scaled to one concentration, r²SCAN's change of gap differed by a median of 0.012 eV (28% of it), and for one in ten by over 0.04 eV, or more than its own size. Between two shapes of cell, for 120 donors and acceptors in r²SCAN, the dopant's effect on the Fermi level differed by a median of 0.006 eV (2% of its depth), and for one in ten by over 0.04 eV (9%). Its effect on the mass differed by under 4% of the mass for nine in ten. ", "r²SCAN, a meta-GGA": {"k_mesh": "3×3×3, through Γ", "spin": "It was run without spin.", "outcome": "Each dopant gives 1 free hole to the host's valence band, or 6.1×10²⁰ cm⁻³.", "undoped_gap_eV": 2.326, "gap_change_eV": 0.007, "conduction_edge": {"shift_eV": 0.05, "weight_kept_percent": 99, "on_the_dopant_percent": 0.1}, "valence_edge": {"shift_eV": 0.043, "weight_kept_percent": 92, "on_the_dopant_percent": 0.3}, "free_holes": {"with_the_dopant": {"fermi_level_below_the_valence_edge_eV": 0.088, "fermi_level_below_the_conduction_edge_eV": 2.421, "absorption_edge's_rise_eV": 0.153, "optical_mass_in_electron_masses": 1.59, "unscreened_plasma_energy_eV": 0.728}, "undoped_in_a_uniform_background": {"gap_change_eV": 0.015, "fermi_level_below_the_valence_edge_eV": 0.103, "absorption_edge's_rise_eV": 0.176, "optical_mass_in_electron_masses": 1.48, "unscreened_plasma_energy_eV": 0.755}, "undoped_with_rigid_bands": {"fermi_level_below_the_valence_edge_eV": 0.103, "absorption_edge's_rise_eV": 0.162, "optical_mass_in_electron_masses": 1.47, "optical_mass_by_axis": {"across c": 1.45, "along c": 1.53}, "unscreened_plasma_energy_eV": 0.756, "states_at_the_fermi_level_per_eV_cm3": 9.5e+21}, "rigid_bands'_change_with_spin_orbit_coupling": {"fermi_level's_depth_eV": 0.002, "optical_mass_percent": 0}}, "band_at_the_fermi_surface": {"slope_over_the_undoped_band's": 0.93, "at_each_pair_of_k_points": [0.93, 0.93], "with_only_the_seven_nearest_put_down_to_the_array": 0.91, "with_the_array's_own_slowing": 0.78, "weight_kept_percent": 78, "on_the_dopant_percent": 0.5, "on_the_replaced_atom_when_undoped_percent": 0.3}}, "TASK, a meta-GGA made for band gaps": {"k_mesh": "3×3×3, through Γ", "spin": "It was run without spin.", "outcome": "Each dopant gives 1 free hole to the host's valence band, or 6.1×10²⁰ cm⁻³.", "undoped_gap_eV": 2.982, "gap_change_eV": 0.008, "conduction_edge": {"shift_eV": 0.052, "weight_kept_percent": 99, "on_the_dopant_percent": 0.1}, "valence_edge": {"shift_eV": 0.044, "weight_kept_percent": 92, "on_the_dopant_percent": 0.3}, "free_holes": {"with_the_dopant": {"fermi_level_below_the_valence_edge_eV": 0.09, "fermi_level_below_the_conduction_edge_eV": 3.08, "absorption_edge's_rise_eV": 0.158, "optical_mass_in_electron_masses": 1.54, "unscreened_plasma_energy_eV": 0.74}, "undoped_in_a_uniform_background": {"gap_change_eV": 0.018, "fermi_level_below_the_valence_edge_eV": 0.105, "absorption_edge's_rise_eV": 0.183, "optical_mass_in_electron_masses": 1.43, "unscreened_plasma_energy_eV": 0.767}, "undoped_with_rigid_bands": {"fermi_level_below_the_valence_edge_eV": 0.106, "absorption_edge's_rise_eV": 0.165, "optical_mass_in_electron_masses": 1.43, "optical_mass_by_axis": {"across c": 1.41, "along c": 1.47}, "unscreened_plasma_energy_eV": 0.768, "states_at_the_fermi_level_per_eV_cm3": 9.2e+21}}, "band_at_the_fermi_surface": {"slope_over_the_undoped_band's": 0.93, "at_each_pair_of_k_points": [0.93, 0.93], "with_only_the_seven_nearest_put_down_to_the_array": 0.91, "with_the_array's_own_slowing": 0.78, "weight_kept_percent": 78, "on_the_dopant_percent": 0.4, "on_the_replaced_atom_when_undoped_percent": 0.3}}, "LAK, a meta-GGA made for gaps and bonding": {"k_mesh": "3×3×3, through Γ", "spin": "It was run without spin.", "outcome": "Each dopant gives 1 free hole to the host's valence band, or 6.1×10²⁰ cm⁻³.", "undoped_gap_eV": 2.699, "gap_change_eV": 0.005, "conduction_edge": {"shift_eV": 0.05, "weight_kept_percent": 99, "on_the_dopant_percent": 0.1}, "valence_edge": {"shift_eV": 0.045, "weight_kept_percent": 92, "on_the_dopant_percent": 0.3}, "free_holes": {"with_the_dopant": {"fermi_level_below_the_valence_edge_eV": 0.087, "fermi_level_below_the_conduction_edge_eV": 2.791, "absorption_edge's_rise_eV": 0.149, "optical_mass_in_electron_masses": 1.61, "unscreened_plasma_energy_eV": 0.724}, "undoped_in_a_uniform_background": {"gap_change_eV": 0.014, "fermi_level_below_the_valence_edge_eV": 0.103, "absorption_edge's_rise_eV": 0.174, "optical_mass_in_electron_masses": 1.49, "unscreened_plasma_energy_eV": 0.751}, "undoped_with_rigid_bands": {"fermi_level_below_the_valence_edge_eV": 0.103, "absorption_edge's_rise_eV": 0.16, "optical_mass_in_electron_masses": 1.49, "optical_mass_by_axis": {"across c": 1.46, "along c": 1.55}, "unscreened_plasma_energy_eV": 0.752, "states_at_the_fermi_level_per_eV_cm3": 9.6e+21}}, "band_at_the_fermi_surface": {"slope_over_the_undoped_band's": 0.93, "at_each_pair_of_k_points": [0.93, 0.92], "with_only_the_seven_nearest_put_down_to_the_array": 0.91, "with_the_array's_own_slowing": 0.78, "weight_kept_percent": 77, "on_the_dopant_percent": 0.5, "on_the_replaced_atom_when_undoped_percent": 0.3}}, "no_result": {"HSE06": "It wasn't run in this cell."}}, "run_times": ["PBEsol relaxation of a doped cell in VASP, 6 runs (72 atoms): 166 to 367 s each on 8 vCPUs (AMD EPYC).", "r²SCAN relaxation of a doped cell in VASP, 4 runs (72 to 144 atoms): 1,602 to 5,846 s each on 32 vCPUs (AMD EPYC, Intel Xeon).", "r²SCAN bands of the doped cell in VASP (144 atoms): 3,007 s on 32 vCPUs (AMD EPYC).", "r²SCAN bands of the undoped cell in VASP (144 atoms): 1,414 s on 32 vCPUs (AMD EPYC).", "r²SCAN bands of the undoped cell with carriers in a uniform background in VASP (144 atoms): 1,604 s on 32 vCPUs (AMD EPYC).", "TASK bands of the doped cell in VASP (144 atoms): 2,140 s on 32 vCPUs (AMD EPYC).", "TASK bands of the undoped cell in VASP (144 atoms): 2,579 s on 32 vCPUs (AMD EPYC).", "TASK bands of the undoped cell with carriers in a uniform background in VASP (144 atoms): 1,938 s on 32 vCPUs (AMD EPYC).", "LAK bands of the doped cell in VASP (144 atoms): 2,946 s on 32 vCPUs (AMD EPYC).", "LAK bands of the undoped cell in VASP (144 atoms): 2,395 s on 32 vCPUs (AMD EPYC).", "LAK bands of the undoped cell with carriers in a uniform background in VASP (144 atoms): 2,422 s on 32 vCPUs (Intel Xeon).", "r²SCAN stress of the doped cell in VASP (144 atoms): 5,197 s on 32 vCPUs (AMD EPYC).", "r²SCAN stress of the undoped cell in VASP (144 atoms): 1,853 s on 32 vCPUs (AMD EPYC)."]}